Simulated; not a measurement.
{"formula": "Rh3CuB2", "space_group": "Ibam", "property": "electric field gradients and quadrupole couplings", "method": {"name": "r²SCAN", "program": "dft", "known_error": "In our tests on 74 crystals, 83 quadrupole couplings of various elements lay typically 10% from the measured ones, and within 25% four times in five, though small ones can be far off."}, "notes": ["The gradients are for atoms at rest. Vzz is the tensor's principal value of largest size. A coupling is the size of eQVzz/h, for the isotope's tabulated quadrupole moment Q (Stone, IAEA, INDC(NDS)-0833, 2021). A site's number counts its element's sites in the structure's order."], "caution": "Some of these results are doubtful; see the notes after them.", "structure": {"cell": {"a": 5.094, "b": 9.965, "c": 5.422}, "sites": [["Rh", "4a", 0, 0, 0.25], ["Rh", "8g", 0, 0.278, 0.25], ["Cu", "4d", 0.5, 0, 0], ["B", "8j", 0.1913, 0.1439, 0]], "relaxed_in": "r²SCAN", "starting_structure": "a calculated one from the Alexandria database"}, "values": {"sites": {"Rh1": {"Vzz_1e21_V_per_m2": 4.17, "asymmetry": 0.88}, "Rh2": {"Vzz_1e21_V_per_m2": -2.49, "asymmetry": 0.7}, "Cu": {"Vzz_1e21_V_per_m2": -2.76, "asymmetry": 0.11, "Vzz_axis": "at 36° to its shortest bond (to B)", "isotope": "63Cu", "quadrupole_coupling_size_MHz": 14.7, "highest_NQR_line_MHz": 7.34}, "B": {"Vzz_1e21_V_per_m2": 0.1, "asymmetry": 0.07, "isotope": "11B", "quadrupole_coupling_size_MHz": 0.097, "highest_NQR_line_MHz": 0.048}}}, "ground_state": {"method": "r²SCAN", "program": "dft", "energy_above_hull_meV_per_atom": 31, "magnetic_order": "none"}, "notes_on_the_results": {"notes": ["Among the atoms of Cu, Vzz lies along 2 different directions.", "By Löwdin's projections, Cu's d orbitals hold 9.69 electrons, and dxy + dx²−y² − (dxz + dyz)/2 − dz² is +0.06, with z along the axis of Vzz. These counts move charge from anions to cations, so they compare only between sites with like neighbours, and to about 0.03 electron. A positive imbalance makes Vzz more positive, but uneven p orbitals, which aren't counted, often outweigh it.", "At Rh1, Rh2 and B, a coarser mesh of k-points may change the gradient by up to a quarter, or by 0.04 × 10²¹ V/m² where it is small.", "Where the asymmetry is near 1, Vzz's sign and axis say little."]}, "run_times": {"this_property": ["r²SCAN single point with electric field gradients, 2 runs (12 atoms): 9 s (720 k-points) and 11 s (1,600 k-points) on 16 vCPUs (AMD EPYC).", "r²SCAN single point (12 atoms, 720 k-points): 12 s on 16 vCPUs (AMD EPYC).", "Together these used 8.5 vCPU-minutes."]}}